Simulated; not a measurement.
{"step": "Ta(CH3NCH2)(N(CH3)2)4* → Ta(N(CH3)2)4* + CH3NCH2*", "face": "ε-TaN(10-11)", "about": "Part of a network of reactions for the thermal atomic layer deposition of TaN on itself. The slab was cut from the crystal at rev-vdW-DF2's lattice (a = 5.210, c = 2.913 Å), and is 9.2 Å thick, with its lowest 58% of atoms held and N outermost. In rev-vdW-DF2 it had the lowest surface energy of 12 endings with the film's own formula, of 4 low-index faces that aren't polar, each in its smallest cell. In rev-vdW-DF2's tests of this slab with Cl, CO and an adatom, a finer k-mesh than the energies' moved an energy of adsorption by up to 0.02 eV (0.7%), a wider cell (where the site was the same) by 0.006 eV (0.3%), and more held layers by 0.03 eV (1.1%), where the percentages are of those energies' mean size. Vibrations are taken on a rigid slab, so by the reduced mass the stretch of a bond to one of its N, other than H's, can be a quarter or more too low. The film is taken to be this form of the crystal, though it may grow in another, or be amorphous.", "method": "Plane-wave PAW DFT in our DFT code. rev-vdW-DF2 made the structures and vibrations, from starts that learned potentials proposed, and r²SCAN+rVV10, optB88-vdW and RPBE are single points on those structures. optB88-vdW is close kin to rev-vdW-DF2, so their agreement shows little, and RPBE has no dispersion, so it binds large fragments too weakly. A star marks what is adsorbed. Each fragment is alone in its cell on a clean face, where a film that grows is crowded and rough. Energies are electronic, with no zero-point energy unless they say so. The slab is Ta84N84, with its lowest 98 atoms held, in a cell of 1.96 nm² by 27.5 Å, with a dipole correction. Its k-mesh is 2×2 shifted for structures and 2×2 shifted for energies, which are extrapolated from a Gaussian smearing of 0.2 eV. Each energy had a search for lower electronic states. rev-vdW-DF2's also tested for a magnet, and the other methods have spin only where it found one. Wavenumbers are with the slab held still, so by the reduced mass the stretch of a bond to one of its atoms is too low, by up to about half where that atom is much the lighter. Reactants and products are each at their lowest found, and apart, from runs that aren't among those timed here. Atoms count as bonded within 1.22 times the sum of their covalent radii plus 0.1 Å, and hollows of different stacking aren't told apart.", "search": "The learned potential PET-MAD began 18 scans and 40 guesses with the bonds half made, and refined the lowest, which it also tried at 24 other places. Another learned potential climbed from 32 copies of the lowest tops. DFT tried 4 of the lowest paths, and a lower one may exist. Moves between sites and conformers are taken to be faster than the step. One calculator jumped between all these structures, which is the likely cause of any warning on its trajectory's energy.", "known_errors": ["Against 15 barriers of small molecules on Ru, Rh, Ir and NiAl, derived from measurements (three are those of functionals that match molecular beams, one of them RPBE), the mean absolute error was 0.41 eV (46% of the mean size) in rev-vdW-DF2, 0.50 (55%) in r²SCAN+rVV10, 0.35 (39%) in optB88-vdW and 0.16 (18%) in RPBE. On average rev-vdW-DF2 put the 7 from the gas 0.56 eV (77%) too low, the 5 splittings on the surface 0.29 eV (31%) too low and the 3 recombinations 0.28 eV (22%) too high. In rev-vdW-DF2, 29 differences between them of over 0.2 eV (0.87 on average) were 58% off, and 86% had the right sign. So rev-vdW-DF2 missed our pass mark (0.2 eV and 25%, with differences under 50% off and 85% right in sign). RPBE met it. Trends between faces are barely tested. No measured case had a halogen, a precursor or a large ligand, or was on Mo or a silicide.", "In all 26 whole reactions that were checked against tabulated enthalpies (of metal halides, carbonyls and RuO₄), all four methods put the way from the gaseous precursor to the film too far uphill, by a mean 1.6 to 1.9 eV a molecule (47% to 57% of the mean size). Their spread doesn't show this error, and how it's shared among the steps is unknown.", "A random 162 steps were searched again on PET-MAD alone, about three times as hard and from another seed. In rev-vdW-DF2 its top was over 0.1 eV lower (about 14% of a typical barrier) in 24, and that much higher in 11. Only 10 of the lower ones were converged saddles that lead to the products, and those were at most 0.5 eV lower.", "As a test of the program alone, VASP made r²SCAN+rVV10 single points on the same structures for 1099 steps of smaller fragments without spin. Its barriers differed from our DFT code's by a mean 0.004 eV (0.6% of their mean size), and by at most 0.03."], "outcome": "The top is a saddle that was converged on DFT's forces, with a negative curvature along its mode. DFT relaxations from its two sides gave the structures before and after it. Those could stop at 0.05 eV/Å, so either may be a shelf and no true minimum.", "top_above_the_reactants_eV": {"rev-vdW-DF2": 0.26, "r²SCAN+rVV10": 0.27, "optB88-vdW": 0.24, "RPBE": 0.14, "range": "0.13 eV, 57% of their mean size (0.03 eV without RPBE)"}, "reaction_energy_eV": {"rev-vdW-DF2": -2.31, "r²SCAN+rVV10": -2.36, "optB88-vdW": -2.34, "RPBE": -2.38, "range": "0.07 eV, 3% of their mean size (0.05 eV without RPBE)", "signs": "agree"}, "rates": {"about": "By transition-state theory, at kT/h over the highest in free energy of the top and the two sides, with no tunnelling, diffusion or count of equivalent paths. Where two fragments meet, a constant is per site, and is to be multiplied by both coverages. The adsorbate's atoms vibrate harmonically on a rigid slab, with imaginary modes and those under 50 cm⁻¹ raised to that, which understates the entropy of what is loosely bound.", "°C": [200, 300, 400], "forward": {"rev-vdW-DF2_zero_point_change_to_the_top_eV": -0.03, "rev-vdW-DF2_prefactor_over_the_top_at_300_°C_per_s": "1.0e+13", "log10_rate_constant_per_s": {"rev-vdW-DF2": [10.5, 11.0, 11.3], "r²SCAN+rVV10": [10.4, 10.9, 11.2], "optB88-vdW": [10.7, 11.2, 11.5], "RPBE": [11.8, 12.1, 12.2], "range": [1.4, 1.2, 1.0], "range_without_RPBE": [0.3, 0.3, 0.3]}}, "backward": {"rev-vdW-DF2_zero_point_change_to_the_top_eV": -0.1, "rev-vdW-DF2_prefactor_over_the_top_at_300_°C_per_s": "1.8e+13", "log10_rate_constant_per_s": {"rev-vdW-DF2": [-13.1, -8.5, -5.2], "r²SCAN+rVV10": [-13.8, -9.0, -5.7], "optB88-vdW": [-13.2, -8.5, -5.3], "RPBE": [-12.5, -8.0, -4.8], "range": [1.3, 1.0, 0.9], "range_without_RPBE": [0.7, 0.5, 0.5]}}}, "in_rev-vdW-DF2": {"apart": {"Ta(CH3NCH2)(N(CH3)2)4*": "Ta to 1 N and 2 Ta; C to 2 Ta; N to 1 Ta (×2); C to 1 Ta; H to 1 Ta", "Ta(N(CH3)2)4*": "Ta to 1 N and 4 Ta; N to 1 Ta (×2)", "CH3NCH2*": "C to 2 Ta; N to 2 Ta"}, "along_the_path": {"before": {"eV_against_the_top_on_the_structures_mesh": -0.27, "parting_Ta1–N5_Å": 2.32, "bonded": "Ta to 1 N and 2 Ta; C to 2 Ta; N to 1 Ta (×2); C to 1 Ta; H to 1 Ta"}, "top": {"eV_against_the_top_on_the_structures_mesh": 0.0, "parting_Ta1–N5_Å": 3.26, "bonded": "Ta to 1 N and 2 Ta; C to 2 Ta; N to 1 Ta (×2); C to 1 Ta; H to 1 Ta"}, "after": {"eV_against_the_top_on_the_structures_mesh": -0.27, "parting_Ta1–N5_Å": 4.26, "bonded": "Ta to 1 N and 2 Ta; C to 2 Ta; N to 2 Ta; N to 1 Ta; C to 1 Ta; H to 1 Ta"}}, "at_the_top": {"bonds_to_the_slab_Å": {"Ta1–N(s)": [2.04], "Ta1–Ta(s)": [3.49, 3.58], "C2–Ta(s)": [2.3, 2.46], "N5–Ta(s)": [2.0], "N23–Ta(s)": [2.34], "C24–Ta(s)": [2.65], "H27–Ta(s)": [2.22]}, "own_bonds_Å": {"C2–N5": 1.45, "N5–C6": 1.45, "Ta1–N14": 2.04, "C10–N14": 1.46, "N14–C15": 1.46, "Ta1–N23": 2.42, "C19–N23": 1.48, "N23–C24": 1.46, "C24–H27": 1.15, "Ta1–N32": 2.03, "C28–N32": 1.47, "N32–C33": 1.46, "Ta1–N41": 1.98, "C37–N41": 1.46, "N41–C42": 1.46}, "bader_charge_e": -0.53, "bader_charges_e": {"Ta1": 2.46, "C2": -0.14, "N5": -1.18, "C6": 0.35, "C10": 0.34, "N14": -1.13, "C15": 0.3, "C19": 0.28, "N23": -1.15, "C24": 0.22, "C28": 0.32, "N32": -1.13, "C33": 0.34, "C37": 0.33, "N41": -1.12, "C42": 0.3}, "work_function_eV": {"clean": 4.27, "with_it": 3.1}, "d_band_centre_of_the_bonded_atoms_when_clean_eV": 0.9, "largest_move_of_a_slab_atom_Å": 0.24, "wavenumbers_cm-1": "38i 43 59 66 83 94 104 116 121 126 130 143 156 164 174 180 190 197 207 219 223 233 238 250 253 263 269 273 282 292 298 308 322 334 338 345 363 378 402 405 414 465 494 521 536 541 552 656 867 899 927 938 952 1016 1023 1028 1029 1032 1045 1046 1060 1062 1066 1092 1098 1099 1102 1107 1109 1112 1113 1127 1162 1189 1195 1210 1220 1228 1325 1365 1374 1378 1383 1386 1394 1396 1404 1410 1414 1416 1421 1421 1429 1430 1433 1436 1437 1441 1442 1446 1450 1453 1455 1460 1475 1482 2398 2812 2844 2846 2856 2862 2874 2876 2880 2881 2884 2896 2898 2905 2911 2912 2917 2919 2937 2946 2952 2977 2981 3016 3035 3066 3073 3075 3093", "structure_Å": "Ta1 0.00 0.00 2.23; C2 1.30 -2.82 0.96; H3 1.73 -1.98 1.53; H4 1.93 -3.71 1.12; N5 -0.10 -3.10 1.24; C6 -0.48 -3.93 2.37; H7 -1.50 -4.31 2.22; H8 0.20 -4.79 2.47; H9 -0.44 -3.35 3.31; C10 -2.79 0.35 3.60; H11 -3.25 -0.30 4.37; H12 -3.63 0.80 3.03; H13 -2.25 1.15 4.11; N14 -1.93 -0.43 2.72; C15 -2.74 -1.56 2.28; H16 -3.06 -2.17 3.14; H17 -2.20 -2.21 1.58; H18 -3.66 -1.20 1.77; C19 3.43 0.30 2.09; H20 3.42 0.39 3.20; H21 4.30 0.89 1.73; H22 3.59 -0.76 1.84; N23 2.17 0.80 1.51; C24 2.19 2.25 1.69; H25 1.19 2.69 1.50; H26 2.44 2.55 2.72; H27 3.01 2.72 1.06; C28 0.04 -1.00 5.02; H29 0.68 -0.74 5.89; H30 -0.38 -2.00 5.21; H31 -0.79 -0.28 4.99; N32 0.84 -0.98 3.79; C33 1.99 -1.85 4.02; H34 2.59 -1.47 4.87; H35 1.66 -2.87 4.29; H36 2.64 -1.94 3.15; C37 0.33 2.24 4.30; H38 1.09 1.53 4.67; H39 -0.44 2.37 5.08; H40 0.82 3.22 4.16; N41 -0.26 1.78 3.06; C42 -1.15 2.79 2.49; H43 -0.58 3.68 2.14; H44 -1.87 3.16 3.25; H45 -1.72 2.38 1.65; Ta(s) 1.98 0.17 -0.75; Ta(s) -0.35 -2.15 -0.50; N(s) 0.06 -0.21 0.20; Ta(s) 2.40 -3.08 -1.22; Ta(s) 1.75 3.58 -0.56"}}, "notes": ["Whatever has over nine atoms other than H is in a wider cell than the rest. Each energy is taken against its own cell's clean slab."], "run_times": ["a search for a fragment's poses with the learned potential PET-MAD (213 atoms): 4,162 s on 16 vCPUs (AMD EPYC).", "a search for a step's saddles with the learned potential PET-MAD (213 atoms): 4,784 s on 16 vCPUs (AMD EPYC).", "rev-vdW-DF2 search for a saddle and its ends in our DFT code, with the learned potential PET-MAD choosing the steps, 2 runs (213 atoms): 3,094 to 24,582 s each on 16 vCPUs (AMD EPYC, Intel Xeon).", "rev-vdW-DF2 relaxation of a slab in our DFT code (168 atoms): 202 s on 16 vCPUs (Intel Xeon).", "a run of our DFT code that needed more memory, 2 runs (168 to 213 atoms): 312 to 395 s each on 16 vCPUs (AMD EPYC).", "rev-vdW-DF2 single point on a slab in our DFT code, with a search for lower electronic states, 2 runs (168 to 213 atoms): 890 to 1,042 s each on 32 vCPUs (AMD EPYC, Intel Xeon).", "r²SCAN+rVV10 single point on a slab in our DFT code, with a search for lower electronic states, 2 runs (168 to 213 atoms): 1,000 to 1,031 s each on 16 vCPUs (Intel Xeon).", "optB88-vdW single point on a slab in our DFT code, with a search for lower electronic states, 2 runs (168 to 213 atoms): 205 to 496 s each on 16 vCPUs (AMD EPYC, Intel Xeon).", "RPBE single point on a slab in our DFT code, with a search for lower electronic states, 2 runs (168 to 213 atoms): 215 to 431 s each on 16 vCPUs (AMD EPYC, Intel Xeon).", "rev-vdW-DF2 single point on a slab in our DFT code, with a search for lower electronic states (168 atoms): 192 s on 16 vCPUs (AMD EPYC).", "searches for saddles and their ends with a learned potential, and not DFT (213 atoms): 38 s on one shared H100.", "rev-vdW-DF2 force constants of an adsorbate by finite differences in our DFT code, 8 runs (213 atoms): 3,418 to 12,888 s each on 16 vCPUs (AMD EPYC, Intel Xeon)."]}